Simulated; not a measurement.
{"formula": "LaY3Bi4", "space_group": "Cmmm", "property": "electric field gradients and quadrupole couplings", "method": {"name": "r²SCAN+rVV10", "program": "dft", "known_error": "In our tests on 74 crystals, 83 quadrupole couplings of various elements lay typically 10% from the measured ones, and within 25% four times in five, though small ones can be far off."}, "notes": ["The gradients are for atoms at rest. Vzz is the tensor's principal value of largest size. A coupling is the size of eQVzz/h, for the isotope's tabulated quadrupole moment Q (Stone, IAEA, INDC(NDS)-0833, 2021, and for Bi arXiv:2503.19488). A site's number counts its element's sites in the structure's order. The gradients are calculated with harder PAW data than usual, which can change the gradients at elements other than Bi by about a tenth.", "Spin–orbit coupling is left out, which can move the gradients at and beside Bi. In our tests it moved some heavy elements' by next to nothing, and Bi's in Bi₂Se₃ by over half."], "caution": "Some of these results are doubtful; see the notes after them.", "values": {"sites": {"La": {"Vzz_1e21_V_per_m2": -0.48, "asymmetry": 0.1, "isotope": "139La", "quadrupole_coupling_size_MHz": 2.39, "highest_NQR_line_MHz": 0.511}, "Y1": {"Vzz_1e21_V_per_m2": -0.18, "asymmetry": 0.53}, "Y2": {"Vzz_1e21_V_per_m2": -0.35, "asymmetry": 0.43}, "Bi1": {"Vzz_1e21_V_per_m2": 7.44, "asymmetry": 0.05, "Vzz_axis": "along b (towards a neighbouring Y)", "isotope": "209Bi", "quadrupole_coupling_size_MHz": 75.9, "highest_NQR_line_MHz": 12.7}, "Bi2": {"Vzz_1e21_V_per_m2": -7.27, "asymmetry": 0.02, "Vzz_axis": "along b (along its bonds to La and Y)", "isotope": "209Bi", "quadrupole_coupling_size_MHz": 74.2, "highest_NQR_line_MHz": 12.4}}}, "structure": {"cell": {"a": 9.017, "b": 12.757, "c": 4.514}, "sites": [["La", "2a", 0, 0, 0], ["Y", "2b", 0.5, 0, 0], ["Y", "4f", 0.25, 0.25, 0.5], ["Bi", "4h", 0.2586, 0, 0.5], ["Bi", "4i", 0, 0.2544, 0]], "relaxed_in": "r²SCAN+rVV10", "starting_structure": "a calculated one from the Alexandria database"}, "ground_state": {"method": "r²SCAN+rVV10", "program": "dft", "energy_above_hull_meV_per_atom": 11, "magnetic_order": "none"}, "notes_on_the_results": {"notes": ["By Löwdin's projections, Bi1's p orbital along the axis of Vzz holds 1.32 electrons, and the two across it 1.31 each on average; Bi2's p orbital along the axis of Vzz holds 1.31 electrons, and the two across it 1.33 each on average. These counts move charge from anions to cations, so they compare only between sites with like neighbours, and to about 0.03 electron. In our tests an imbalance of under 0.2 electron followed the gradient poorly.", "At La, Y1 and Y2, a coarser mesh of k-points may change the gradient by up to a quarter, or by 0.04 × 10²¹ V/m² where it is small.", "The remaining notes are on the crystal's structure and ground state.", "Spin–orbit coupling takes the ground state's density of states at the Fermi level from 0.11 to 0.15 per eV per atom."]}, "run_times": {"this_property": ["r²SCAN+rVV10 single point with electric field gradients, 2 runs (8 atoms, 800 eV cutoff): 37 s (686 k-points) and 64 s (1,458 k-points) on 16 vCPUs (AMD EPYC).", "r²SCAN+rVV10 single point (8 atoms, 336 k-points): 33 s on 4 vCPUs (AMD EPYC).", "Together these used 29 vCPU-minutes."]}}